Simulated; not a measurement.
{"material": "amorphous SiO₂/largely crystalline HfO₂ with an oxide layer of 75% Ra and 25% Ta", "family": "dipole layers between amorphous silica and largely crystalline hafnia", "design": {"dopant": "Ra", "codopant": "Ta", "share": 25}, "added_cations_1e14_per_cm2": {"Ra": 5.44, "Ta": 1.81}, "method": "Learned potentials made this structure. NEP89 quenched the two films, and PET-MAD relaxed them, and then, with every mass set to 25 u, melted the middle of the stack at 5000 K, held it at 3200 K for 4.5 ps, cooled it to 1400 K in 9 ps and then to 100 K, and relaxed it. r²SCAN at 500 eV (PAW, Γ point, dipole correction) then relaxed it for up to 12 steps, towards 0.12 eV/Å. Atoms tagged 0 stayed where the potentials put them, and those tagged 2 moved as one body. The undoped stacks' and crystalline oxides' values were calculated beforehand in the DFT code, with the same PAW files. A threshold shift is the vacuum step of a blank, which is the same stack with a layer of HfO₂, less this stack's.", "check_against_measurements": "This method missed its check: for six elements, differences between mean shifts were 0.32 V off, where 0.25 was allowed and predicting no change gives 0.44. That supports a large change's direction, and not its size. The other quantities are unchecked. No measured shift was compared for Ra.", "limits": "There is no silicon channel, gate metal or fixed charge, and the layer was put at the interface by hand. The potentials have no explicit long-range electrostatics. PET-MAD's energies favour large dipoles more than r²SCAN's do, so it probably exaggerates differences between layers. The slab's free faces can set its gap. The melt's height is fixed by an assumed volume for each oxide, which the added thickness mostly repeats.", "note": "This is one small glass. Its step scatters from glass to glass by 0.6 to 1.2 V, depending on the layer, so only the mean of many is a prediction. A state's shares are as the DFT code divides it among the atoms, and another division would give other shares.", "zero_of_the_shifts": "The blank only adds HfO₂ to HfO₂, which should shift nothing, yet its vacuum step lies 0.26 ± 0.05 V from that of the stack with no layer, for an unknown cause. So the zero of these shifts is unsure by about that much, and those from the blank were mostly more negative than the measured ones.", "threshold_shift_of_all_cells_V": {"mean": -0.951, "standard_error": 0.089, "cells": 128, "mean_from_the_stack_with_no_layer": -0.686}, "r2SCAN": {"vacuum_step_hafnia_less_silica_eV": 0.689, "slab_gap_eV": 2.9, "highest_filled_state_shares": {"O": 0.93, "Si": 0.0, "Hf": 0.04, "Ra": 0.03, "Ta": 0.0}, "lowest_empty_state_shares": {"O": 0.66, "Si": 0.23, "Hf": 0.01, "Ra": 0.09, "Ta": 0.02}, "threshold_shift_V": -2.104, "largest_force_left_eV_per_angstrom": 0.678, "dopants": {"Ra": {"effective_coordination_number": 5.8, "oxygen_bond_angstrom": 2.797, "share_of_its_oxygens_on_Si": 0.19, "share_of_its_oxygens_on_Hf": 0.65}, "Ta": {"effective_coordination_number": 4.19, "oxygen_bond_angstrom": 1.895, "share_of_its_oxygens_on_Si": 0.3, "share_of_its_oxygens_on_Hf": 0.3}}, "Si_O_Si_bridges": 46, "oxygens_on_one_Si": 4, "O_O_bonds": 0}, "structure_from_the_learned_potentials": {"cell_angstrom": [10.5, 10.5, 30.0], "elements": "O O O O O Si Si O Si Si Si O Si Si O O O Si O Si Si O O Si Si Si O O O O O Si O O O O O O O O Si O O O Si O O O O O O O O Si O O O Si Si O Si Si Si O Si O Si O O O O O Hf O O O Hf O Hf O O O O O O O Hf O O O Hf Hf O O O O Hf O O O O O O Hf Hf O Hf O Hf O O Hf O O Hf Hf O O Hf O Hf O Hf O Hf O Hf O O Hf O Hf O O Hf O O O O O O O Hf Hf O Ra O Ta Ra Ta O O O O Ra Ra O Ra O Ra O O O", "tags": "1010110000001111001011010011000100110011101000010101110010110100101101102112222212121122122122212121111111122221112221122112111222121212212112111111111111111111111", "positions_angstrom": [[9.838, 7.323, 10.897], [6.463, 9.793, 5.344], [8.294, 5.776, 12.331], [7.145, 3.904, 5.724], [4.386, 6.534, 14.686], [9.406, 0.73, 9.144], [5.062, 9.721, 6.182], [4.737, 3.018, 6.268], [2.286, 0.317, 6.261], [1.471, 7.931, 7.53], [6.609, 5.971, 8.617], [3.157, 4.156, 7.998], [2.866, 7.496, 10.772], [9.667, 5.776, 11.446], [1.117, 8.213, 9.042], [3.423, 6.942, 12.173], [5.326, 6.929, 8.242], [5.747, 4.28, 6.459], [2.872, 0.996, 10.859], [3.699, 2.698, 7.457], [0.294, 8.543, 10.36], [5.633, 5.608, 12.601], [3.79, 0.089, 5.625], [4.174, 5.962, 13.226], [8.681, 3.822, 6.292], [6.807, 9.943, 8.611], [9.995, 9.96, 10.11], [5.356, 0.301, 10.482], [4.597, 8.189, 6.072], [6.177, 4.528, 8.01], [0.676, 4.201, 8.636], [4.329, 1.479, 10.175], [8.748, 3.639, 7.912], [8.982, 10.395, 5.404], [0.517, 5.201, 12.208], [6.718, 5.736, 10.218], [1.889, 9.407, 6.973], [8.011, 6.479, 7.896], [9.829, 2.149, 9.833], [7.776, 0.652, 9.174], [2.155, 4.685, 9.195], [4.516, 2.015, 8.676], [6.929, 3.521, 11.981], [9.978, 0.842, 7.621], [9.97, 1.032, 6.005], [5.452, 10.163, 7.721], [8.366, 7.775, 5.581], [2.48, 6.212, 9.791], [2.732, 6.909, 7.278], [1.59, 8.429, 11.368], [0.962, 0.732, 5.397], [2.607, 0.064, 16.021], [1.75, 2.679, 12.689], [1.837, 4.246, 12.175], [9.45, 2.54, 5.645], [2.49, 1.681, 7.135], [4.485, 2.647, 11.396], [7.912, 9.303, 5.922], [5.415, 9.165, 10.877], [6.624, 8.845, 9.809], [9.066, 6.73, 6.636], [6.891, 5.119, 11.711], [4.341, 6.862, 6.933], [4.889, 5.607, 6.028], [3.112, 1.928, 12.201], [9.337, 5.275, 5.954], [9.756, 3.641, 9.164], [6.883, 1.104, 13.69], [0.046, 7.358, 6.966], [4.014, 8.505, 10.252], [9.314, 4.72, 10.28], [7.828, 9.237, 7.556], [9.426, 9.439, 23.116], [8.898, 7.642, 18.971], [6.402, 4.128, 18.821], [0.039, 0.689, 22.837], [6.757, 7.688, 24.207], [5.606, 2.439, 24.647], [4.167, 2.437, 23.127], [2.798, 9.43, 24.589], [9.14, 9.461, 20.971], [0.354, 5.939, 24.652], [1.364, 5.859, 20.773], [5.607, 5.942, 24.647], [9.144, 4.144, 18.924], [9.143, 2.448, 20.916], [6.758, 4.19, 24.213], [2.797, 5.934, 24.6], [3.456, 9.423, 20.812], [0.039, 4.187, 22.84], [9.423, 2.439, 23.119], [2.616, 7.516, 20.531], [2.761, 0.687, 22.642], [5.286, 4.187, 22.831], [2.798, 2.429, 24.606], [0.926, 7.962, 19.561], [9.425, 5.939, 23.115], [1.409, 2.503, 20.726], [0.354, 2.436, 24.656], [8.938, 7.459, 14.955], [3.942, 2.51, 21.028], [6.4, 1.102, 18.618], [0.587, 9.222, 14.646], [5.178, 2.523, 19.352], [10.405, 5.97, 19.282], [6.625, 6.045, 20.544], [10.115, 9.408, 19.135], [5.288, 7.685, 22.821], [4.169, 5.935, 23.126], [2.764, 7.675, 22.641], [8.045, 2.443, 24.585], [7.723, 7.755, 20.564], [3.666, 1.215, 18.866], [3.941, 5.873, 21.005], [1.506, 7.684, 24.226], [1.504, 4.184, 24.232], [8.014, 4.189, 22.628], [6.63, 9.391, 20.284], [5.143, 5.84, 19.176], [8.014, 0.693, 22.627], [6.755, 0.69, 24.21], [9.141, 5.887, 20.956], [2.645, 0.824, 20.512], [8.045, 9.44, 24.577], [2.515, 4.21, 20.503], [0.29, 2.02, 17.274], [7.639, 0.694, 20.414], [2.762, 4.177, 22.648], [0.355, 9.437, 24.654], [4.171, 9.435, 23.119], [6.61, 2.456, 20.805], [1.506, 0.685, 24.228], [5.853, 3.464, 14.724], [0.042, 7.69, 22.832], [7.813, 4.18, 20.459], [5.606, 9.439, 24.64], [8.046, 5.943, 24.579], [1.012, 0.328, 19.485], [8.016, 7.687, 22.625], [9.007, 0.742, 18.91], [5.956, 6.947, 17.787], [5.284, 0.689, 22.825], [10.49, 2.43, 19.265], [0.671, 0.358, 16.103], [9.59, 0.909, 15.0], [4.61, 9.453, 17.983], [5.692, 8.911, 12.395], [0.106, 7.649, 15.748], [3.138, 9.158, 13.978], [5.823, 2.454, 13.229], [1.143, 4.238, 18.888], [10.444, 9.249, 17.113], [0.162, 6.385, 17.267], [1.436, 6.688, 14.928], [8.045, 2.068, 16.57], [2.265, 4.663, 16.437], [3.536, 7.142, 18.821], [8.685, 9.688, 13.275], [3.085, 4.703, 13.136], [6.873, 6.03, 15.717], [4.013, 1.447, 13.443], [3.86, 4.187, 18.896], [2.274, 3.93, 10.634]]}, "structure_after_r2SCAN": {"cell_angstrom": [10.5, 10.5, 30.0], "elements": "O O O O O Si Si O Si Si Si O Si Si O O O Si O Si Si O O Si Si Si O O O O O Si O O O O O O O O Si O O O Si O O O O O O O O Si O O O Si Si O Si Si Si O Si O Si O O O O O Hf O O O Hf O Hf O O O O O O O Hf O O O Hf Hf O O O O Hf O O O O O O Hf Hf O Hf O Hf O O Hf O O Hf Hf O O Hf O Hf O Hf O Hf O Hf O O Hf O Hf O O Hf O O O O O O O Hf Hf O Ra O Ta Ra Ta O O O O Ra Ra O Ra O Ra O O O", "tags": "1010110000001111001011010011000100110011101000010101110010110100101101102112222212121122122122212121111111122221112221122112111222121212212112111111111111111111111", "positions_angstrom": [[9.767, 7.359, 10.89], [6.463, 9.793, 5.344], [8.231, 5.735, 12.306], [7.145, 3.904, 5.724], [4.244, 6.655, 14.677], [9.383, 0.753, 9.142], [5.062, 9.721, 6.182], [4.737, 3.018, 6.268], [2.286, 0.317, 6.261], [1.471, 7.931, 7.53], [6.609, 5.971, 8.617], [3.157, 4.156, 7.998], [2.808, 7.512, 10.755], [9.594, 5.805, 11.444], [1.022, 8.258, 9.007], [3.318, 6.943, 12.15], [5.326, 6.929, 8.242], [5.747, 4.28, 6.459], [2.725, 1.012, 10.763], [3.699, 2.698, 7.457], [0.233, 8.564, 10.348], [5.528, 5.656, 12.561], [3.79, 0.089, 5.625], [4.106, 6.012, 13.252], [8.681, 3.822, 6.292], [6.807, 9.943, 8.611], [9.932, 9.983, 10.096], [5.24, 0.296, 10.455], [4.597, 8.189, 6.072], [6.177, 4.528, 8.01], [0.676, 4.201, 8.636], [4.22, 1.476, 10.161], [8.748, 3.639, 7.912], [8.982, 10.395, 5.404], [0.466, 5.27, 12.19], [6.697, 5.75, 10.207], [1.889, 9.407, 6.973], [8.011, 6.479, 7.896], [9.814, 2.17, 9.82], [7.749, 0.686, 9.129], [2.139, 4.72, 9.18], [4.516, 2.015, 8.676], [6.768, 3.53, 11.933], [9.978, 0.842, 7.621], [9.97, 1.032, 6.005], [5.452, 10.163, 7.721], [8.366, 7.775, 5.581], [2.403, 6.268, 9.724], [2.732, 6.909, 7.278], [1.542, 8.472, 11.324], [0.962, 0.732, 5.397], [1.904, 0.338, 15.728], [1.587, 2.74, 12.584], [1.787, 4.318, 12.161], [9.45, 2.54, 5.645], [2.49, 1.681, 7.135], [4.311, 2.658, 11.341], [7.912, 9.303, 5.922], [5.304, 9.163, 10.837], [6.577, 8.875, 9.809], [9.066, 6.73, 6.636], [6.8, 5.135, 11.726], [4.341, 6.862, 6.933], [4.889, 5.607, 6.028], [2.921, 1.926, 12.132], [9.337, 5.275, 5.954], [9.752, 3.664, 9.17], [6.516, 1.148, 13.663], [0.046, 7.358, 6.966], [3.942, 8.49, 10.154], [9.306, 4.764, 10.242], [7.828, 9.237, 7.556], [8.317, 9.484, 22.806], [7.93, 7.675, 18.642], [5.358, 4.28, 18.508], [-1.07, 0.735, 22.526], [5.649, 7.734, 23.897], [4.497, 2.484, 24.336], [3.058, 2.482, 22.816], [1.689, 9.476, 24.279], [8.047, 9.472, 20.64], [-0.755, 5.985, 24.342], [0.353, 5.924, 20.491], [4.498, 5.988, 24.336], [8.078, 4.169, 18.596], [8.082, 2.483, 20.62], [5.65, 4.235, 23.902], [1.688, 5.979, 24.29], [2.44, 9.47, 20.534], [-1.069, 4.233, 22.53], [8.315, 2.485, 22.809], [1.607, 7.594, 20.203], [1.652, 0.733, 22.331], [4.178, 4.232, 22.52], [1.689, 2.475, 24.295], [-0.076, 7.987, 19.251], [8.316, 5.985, 22.805], [0.375, 2.523, 20.451], [-0.754, 2.482, 24.346], [8.362, 7.43, 14.69], [2.894, 2.58, 20.715], [5.436, 1.226, 18.307], [-0.005, 9.218, 14.48], [4.156, 2.598, 19.036], [9.393, 6.027, 19.045], [5.533, 5.954, 20.535], [9.094, 9.443, 18.873], [4.179, 7.731, 22.511], [3.06, 5.981, 22.816], [1.655, 7.72, 22.33], [6.936, 2.488, 24.274], [6.543, 7.754, 20.107], [2.691, 1.243, 18.592], [2.872, 5.918, 20.717], [0.398, 7.73, 23.915], [0.396, 4.23, 23.922], [6.905, 4.234, 22.317], [5.559, 9.514, 20.026], [4.124, 5.903, 19.079], [6.905, 0.739, 22.317], [5.646, 0.735, 23.9], [8.076, 5.926, 20.62], [1.638, 0.858, 20.216], [6.937, 9.485, 24.267], [1.461, 4.236, 20.217], [-0.527, 2.063, 17.075], [6.602, 0.75, 20.101], [1.653, 4.222, 22.338], [-0.753, 9.482, 24.343], [3.062, 9.481, 22.808], [5.544, 2.525, 20.507], [0.398, 0.73, 23.918], [5.59, 3.556, 14.656], [-1.067, 7.735, 22.521], [6.76, 4.226, 20.178], [4.498, 9.484, 24.329], [6.937, 5.988, 24.269], [-0.008, 0.34, 19.262], [6.908, 7.732, 22.314], [8.015, 0.756, 18.603], [5.395, 7.311, 18.354], [4.176, 0.734, 22.514], [9.469, 2.448, 19.012], [-0.032, 0.413, 15.864], [9.159, 1.077, 14.617], [3.854, 9.56, 17.793], [5.554, 8.904, 12.345], [-0.557, 7.687, 15.595], [2.606, 8.987, 14.076], [5.549, 2.548, 13.172], [0.072, 4.268, 18.674], [9.625, 9.282, 16.869], [-0.927, 6.315, 16.987], [0.944, 6.756, 15.023], [7.284, 2.04, 16.292], [1.188, 4.409, 16.329], [2.617, 7.223, 18.529], [8.193, 9.664, 13.056], [3.022, 4.725, 13.142], [6.619, 6.126, 16.298], [3.773, 1.44, 13.384], [2.809, 4.249, 18.6], [2.258, 4.019, 10.626]]}, "run_times": ["melt and quench of 2 cells with the learned potential PET-MAD, 64 runs (163 atoms): 2,093 to 5,482 s each on 4 vCPUs (AMD EPYC, Intel Xeon).", "r²SCAN relaxation, 128 runs (163 atoms): 359 to 2,235 s each on 16 vCPUs (AMD EPYC, Intel Xeon).", "HSE06 single point, 4 runs (163 atoms): 521 to 1,198 s each on 16 vCPUs (AMD EPYC, Intel Xeon)."]}